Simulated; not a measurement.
{"formula": "AgMgGaSe3", "space_group": "Cm", "property": "point defect", "of": {"defect": "Ag on Mg's site"}, "method": {"name": "r²SCAN+rVV10 supercell at one k-point, searched from several starting structures in PBEsol, corrected for its size, and set against HSE06's band edges", "program": "VASP 6.6.1, with our DFT code for the band edges and the permittivity, and pydefect 0.10.1 for the correction", "known_error": "This sort of defect wasn't checked systematically, but donors' levels deeper than 0.1 eV were 0.4 eV from measured ones on average, and anion vacancies' 0.6 eV; formation energies were 0.5 eV off for Schottky and Frenkel pairs, nearly all in halides, and a like calculation of neutral oxygen vacancies was 0.8 eV off."}, "notes": ["Charges from +1 to −3 were calculated, in a supercell of 48 atoms whose images lie 10.1 Å apart. There, at one mean-value k-point, away from Γ, VASP relaxed 15 defect structures with PBEsol, and then, with r²SCAN+rVV10, the best at each charge that the defect held. A relaxation stops, often at its first step in the second functional, once it is predicted to gain under 4 meV more in the first or 8 meV in the second, and that gain is counted. One that runs out of steps may have up to 50 meV left. The size correction (after Kumagai and Oba) uses a static permittivity of 8.3 to 9.9 by axis.", "Where Ag has a partly filled d or f shell, its levels are less sure, since r²SCAN misplaces such a shell.", "The remaining notes are on the crystal's structure and ground state.", "r²SCAN+rVV10 puts Cu's and Ag's filled d levels too high, so such a compound's gap is typically 0.6 to 1.1 eV too narrow, and can close."], "caution": "Some of these results are doubtful; see the notes after them.", "structure": {"cell": {"a": 13.7, "b": 4.051, "c": 6.013, "beta": 115.65}, "sites": [["Ag", "2a", 0, 0, 0], ["Mg", "2a", 0.3271, 0, 0.3167], ["Ga", "2a", 0.6588, 0, 0.6695], ["Se", "2a", 0.1665, 0, 0.4377], ["Se", "2a", 0.4977, 0, 0.7179], ["Se", "2a", 0.8182, 0, 0.0538]], "relaxed_in": "r²SCAN+rVV10", "starting_structure": "a calculated one, made by putting other elements into a structure from the Materials Project or the Crystallography Open Database and relaxing it with the learned potential PET-OMat"}, "values": {"host_band_gap_eV": 1.3, "stable_charges": [0, -1], "transition_levels": [{"charges": "0/-1", "above_valence_band_eV": 0.3, "below_conduction_band_eV": 1.0}], "formation_energy_with_fermi_level_at_valence_band_top_eV": {"+1": 1.24, "0": 0.41, "-1": 0.7}, "formation_energy_with_fermi_level_in_mid_gap_eV": 0.06, "growth_for_these_energies": {"favours_the_defect": "most", "chemical_potentials_from_elements_at_0_K_eV": {"Ag": -0.15, "Mg": -2.88}, "in_equilibrium_with": ["the phases into which the crystal would decompose, in its place", "solid MgSe from the Materials Project", "solid AgGaSe₂ from the Materials Project", "solid MgSe₂ from the Materials Project", "solid Ag₉GaSe₆ from the Materials Project"]}, "opposite_growth": {"chemical_potentials_from_elements_at_0_K_eV": {"Ag": 0.0, "Mg": -2.35}, "in_equilibrium_with": ["the phases into which the crystal would decompose, in its place", "elemental Ag", "solid AgGaSe₂ from the Materials Project", "solid MgGa₂Se₄ (structure by analogy)"], "adds_to_formation_energy_eV": 0.37}, "unpaired_electrons": {"0": 1, "-1": 0}}, "ground_state": {"method": "r²SCAN+rVV10", "program": "our DFT code", "energy_above_hull_meV_per_atom": 37, "magnetic_order": "none"}, "notes_on_the_results": {"notes": ["Aligned by the mean electrostatic potential, HSE06's valence-band top lies 0.36 eV below r²SCAN+rVV10's, and its conduction-band bottom 0.22 eV above r²SCAN+rVV10's, whose gap is 0.71 eV with the supercell's settings. Unless it is said below, a deep level stays put while those edges move, so its depth changes by that edge's shift.", "At a charge of −1, it has 4 Se at 2.59 to 2.62 Å, where Mg had 4 Se at 2.53 to 2.60 Å. At a charge of 0, with one unpaired electron and 55% of the atoms' spin on three Se and three Ag, it has 4 Se at 2.57 to 2.64 Å, where Mg had 4 Se at 2.53 to 2.60 Å.", "These energies put the crystal 37 meV per atom above its competing phases of other formulas, so it is taken as level with them, which narrows the chemical potentials' range or fixes them.", "The following capture's numbers are only for information, and aren't settled, since its level may in truth be shallow. At a charge of 0 the defect can capture an electron from the conduction-band bottom, which frees 1.00 eV. The atoms then move, by 1.4 amu^½ Å in mass-weighted distance, and give 0.11 eV to phonons, so the emission peaks at 0.89 eV. Of that relaxation, 0.07 eV is the correction for the cell's size, mostly for the ions' polarisation beyond it. The motion and its forces are only those within the cell. They relax too little within the cell for the phonons' energy to be told from noise, but by a classical estimate the band is 0.17 eV wide at half its height at 300 K. As it came, that energy is 27 meV, for a Huang–Rhys factor of 3.9, which is only for information. The two states' parabolas cross 1.9 eV up, which is the classical barrier to capture without light. Any error in HSE06's gap passes into these energies.", "These further numbers aren't settled. At a charge of 0 the search for a trapped hole found one that is bound by 0.30 eV, but only 20% of it lies on its leading atom. The distortion that traps the hole costs 0.13 eV, so that its light would peak at 0.87 eV.", "With the Fermi level less than 0.59 eV below the conduction-band bottom its energy is below zero, so it would form until it had pushed the Fermi level back.", "At a charge of +1, where it isn't stable, the last carriers may be the band's own, which only so small a cell holds near the defect. The depth of the level (0/−1) is nearly all the valence-band top's move to HSE06's and the size correction, so it may in truth be shallow. Only the nearest neighbours are listed, so longer bonds may be left out."]}, "run_times": {"this_property": ["Our DFT code, r²SCAN single point, 2 runs (6 atoms): 11 s (64 k-points) and 38 s (243 k-points) on 4 vCPUs (Intel Xeon).", "Our DFT code, r²SCAN single point with band energies, 3 runs (6 atoms): from 9 s (135 k-points, bands at 4 k-points) to 66 s (144 k-points, bands at 283 k-points) on 4 vCPUs, summing to 85 s.", "Our DFT code, HSE06 single point with band energies (6 atoms, 135 k-points, bands at 2 k-points): 62 s on 16 vCPUs (AMD EPYC).", "Our DFT code, r²SCAN DFPT Γ-point phonons, permittivity and Born charges with their ground state (6 atoms, 144 k-points, further k-points of its own for the field's response): 1.7 min on 4 vCPUs (AMD EPYC 9R45).", "pydefect, finite-size charge corrections, 24 runs: 2 to 3 s each on 4 vCPUs (AMD EPYC), summing to 63 s.", "Its runs, timed or not, include those on the perfect crystal, and any on an element, but not those behind its hull of competing phases."]}}